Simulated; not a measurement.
{"material": "amorphous La₀.₉Hf₀.₁O₀.₉₄N₀.₄ on Ge", "family": "amorphous insulators on silicon, germanium and other cubic channels", "design": {"channel": "Ge", "host": "La", "guest": "Hf", "share": 0.1, "nitrogen": 0.3}, "what": "one periodic stack of amorphous La₀.₉Hf₀.₁O₀.₉₄N₀.₄ and Ge(001), with two interfaces", "formula": "Hf5La44Ge88N24O56", "method": "A stack is periodic, with two abrupt interfaces on Ge(001), and has no native oxide, interlayer, hydrogen or fixed charge. The insulator has just enough extra anions to take the electrons of the faces' cut bonds. The insulator was melted and quenched between the faces by the learned potential PET-MAD, with every mass set to 25 u, under restraints that keep the channel whole, its back bonds free of anions, the anions apart and the film unpolarised. Then r²SCAN relaxed it for up to about eight steps at one k-point, with the channel's inner planes held, and lined up the two sides by the potentials at their atoms. The insulator's edges are medians over 6 cells of the glass alone, which PET-MAD quenched and r²SCAN relaxed. They are from PBE0 with 1/ε∞ of exact exchange, in one snapshot of PET-MAD's zero-point and 300 K vibrations. The channel's edges are HSE06's at r²SCAN's lattice, with the valence edge raised as spin–orbit coupling raises r²SCAN's. The code is our DFT code, but for the channel's lattice and spin–orbit shift and the glass's ε∞, which are VASP's.", "check_against_measurements": {"summary": "This method failed its check, against internal photoemission from one group on 12 channels and photoemission from seven groups on silicon. Between channels, a change in the insulator's conduction edge over the channel's valence edge was 0.68 eV off (root mean square), where 0.5 was allowed and predicting no change gives 0.70. A change of insulator was 0.69 eV off for electrons, against 0.64, and 0.87 for holes, against 0.92. Without silica, both were about twice as far off as predicting no change. Against internal photoemission, the conduction edges of insulators other than silica lay 0.5 eV too low on silicon, on average, and 0.5 eV too high on germanium. Barriers for holes were 0.7 eV too high on average, and Al₂O₃'s and HfO₂'s on silicon 0.9 to 2.3 eV too high. Nine of the alloy channels weren't compared, SiGe among them. The channel's gap, which the barrier for electrons subtracts, is unchecked, as are the density, the permittivity and the bonds.", "properties": {}}, "caveats": ["The potential feels no long-range field, and it sets where the ions near the interface end up, and so the interface's dipole. Melting eight pairs again in r²SCAN moved their mean barriers by up to 0.7 eV, and the standard errors leave that out.", "A stack has a gap if r²SCAN gives it over 0.3 eV at its one k-point. The others are averaged in, and the mean is unsound if they are the majority.", "By our own rule, a cell is partly crystallised if its cations' strongest Bragg peak is over half a perfect crystal's. Glassy ones have 0.15 to 0.4 of it, and some lie between.", "The hybrid's gaps of these glasses can miss those of real films by about 2 eV either way. Silica's is 9.9 eV against a measured 8.9 (Afanas'ev and Stesmans, 2000)."], "against_photoemission": "This very pair wasn't compared. In the check's Hf₂La₂O₇ on Ge, the insulator's conduction edge over the channel's valence edge is 0.71 eV above one group's measured value, and the barrier for holes is 0.65 eV below what follows from that group's gap of the insulator. Nitrogen moves the valence edge, and this design may miss by another amount.", "this_stack": {"electron_barrier_ev": null, "hole_barrier_ev": null, "r2scan_gap_at_one_k_point_ev": 0.019}, "mean_of_all_stacks": {"electron_barrier_ev": null, "hole_barrier_ev": null, "percent_with_a_gap": 40.0}, "partly_crystallised": false, "strongest_bragg_peak_of_the_cations": 0.295, "mean_atom_of_the_channel_faces": {"bonds_to_insulator_anions": 1.812, "bonds_to_insulator_cations": 0.0, "bonds_along_the_face": 0.125, "share_with_under_four_bonds": 0.125}, "largest_force_left_ev_angstrom": 0.283, "quench_ps": 13.8, "structure_from_learned_potential": {"lattice_angstrom": [[11.361, 0.0, 0.0], [0.0, 11.361, 0.0], [0.0, 0.0, 34.255]], "sites_fractional": [["Ge", 0.0327, 0.0172, 0.4144], ["Ge", 0.2309, 0.241, 0.4189], ["Ge", 0.0272, 0.5197, 0.4137], ["Ge", 0.2354, 0.728, 0.4174], ["Ge", 0.5175, 0.0346, 0.4181], ["Ge", 0.7274, 0.228, 0.4163], ["Ge", 0.554, 0.5708, 0.4138], ["Ge", 0.7372, 0.7296, 0.4145], ["Ge", 0.1268, 0.3724, 0.3729], ["Ge", 0.3769, 0.1371, 0.3756], ["Ge", 0.136, 0.8749, 0.3735], ["Ge", 0.3811, 0.6304, 0.3741], ["Ge", 0.6256, 0.385, 0.3774], ["Ge", 0.8771, 0.1235, 0.3756], ["Ge", 0.623, 0.8798, 0.3763], ["Ge", 0.8804, 0.6258, 0.3729], ["Ge", 0.9982, 0.2499, 0.3324], ["Ge", 0.2577, 0.0048, 0.3329], ["Ge", 0.0033, 0.7546, 0.3323], ["Ge", 0.2543, 0.4998, 0.3329], ["Ge", 0.5021, 0.2586, 0.3336], ["Ge", 0.7516, 0.9992, 0.3335], ["Ge", 0.5017, 0.7564, 0.332], ["Ge", 0.7529, 0.4997, 0.3325], ["Ge", 0.125, 0.125, 0.2902], ["Ge", 0.375, 0.375, 0.2902], ["Ge", 0.125, 0.625, 0.2902], ["Ge", 0.375, 0.875, 0.2902], ["Ge", 0.625, 0.125, 0.2902], ["Ge", 0.875, 0.375, 0.2902], ["Ge", 0.625, 0.625, 0.2902], ["Ge", 0.875, 0.875, 0.2902], ["Ge", 0.0, 0.0, 0.2487], ["Ge", 0.25, 0.25, 0.2487], ["Ge", 0.0, 0.5, 0.2487], ["Ge", 0.25, 0.75, 0.2487], ["Ge", 0.5, 0.0, 0.2487], ["Ge", 0.75, 0.25, 0.2487], ["Ge", 0.5, 0.5, 0.2487], ["Ge", 0.75, 0.75, 0.2487], ["Ge", 0.125, 0.375, 0.2073], ["Ge", 0.375, 0.125, 0.2073], ["Ge", 0.125, 0.875, 0.2073], ["Ge", 0.375, 0.625, 0.2073], ["Ge", 0.625, 0.375, 0.2073], ["Ge", 0.875, 0.125, 0.2073], ["Ge", 0.625, 0.875, 0.2073], ["Ge", 0.875, 0.625, 0.2073], ["Ge", 0.0, 0.25, 0.1658], ["Ge", 0.25, 0.0, 0.1658], ["Ge", 0.0, 0.75, 0.1658], ["Ge", 0.25, 0.5, 0.1658], ["Ge", 0.5, 0.25, 0.1658], ["Ge", 0.75, 0.0, 0.1658], ["Ge", 0.5, 0.75, 0.1658], ["Ge", 0.75, 0.5, 0.1658], ["Ge", 0.125, 0.125, 0.1244], ["Ge", 0.375, 0.375, 0.1244], ["Ge", 0.125, 0.625, 0.1244], ["Ge", 0.375, 0.875, 0.1244], ["Ge", 0.625, 0.125, 0.1244], ["Ge", 0.875, 0.375, 0.1244], ["Ge", 0.625, 0.625, 0.1244], ["Ge", 0.875, 0.875, 0.1244], ["Ge", 0.9997, 0.9967, 0.0812], ["Ge", 0.244, 0.2527, 0.0787], ["Ge", 0.0021, 0.4957, 0.0813], ["Ge", 0.253, 0.7486, 0.0824], ["Ge", 0.4936, 0.003, 0.0821], ["Ge", 0.7612, 0.2404, 0.0813], ["Ge", 0.5027, 0.4942, 0.0838], ["Ge", 0.7515, 0.753, 0.0835], ["Ge", 0.1043, 0.3631, 0.0343], ["Ge", 0.3635, 0.1164, 0.036], ["Ge", 0.1202, 0.8662, 0.0406], ["Ge", 0.3812, 0.6211, 0.043], ["Ge", 0.6286, 0.3651, 0.0439], ["Ge", 0.873, 0.1046, 0.0348], ["Ge", 0.6198, 0.8732, 0.0439], ["Ge", 0.8838, 0.6361, 0.0424], ["Ge", 0.9952, 0.1782, 0.9794], ["Ge", 0.2169, 0.9909, 0.9919], ["Ge", 0.023, 0.7327, 0.9931], ["Ge", 0.228, 0.5215, 0.0041], ["Ge", 0.523, 0.2276, 0.0], ["Ge", 0.7192, 0.995, 0.9935], ["Ge", 0.5134, 0.735, 0.0012], ["Ge", 0.7371, 0.521, 0.0082], ["N", 0.1356, 0.6161, 0.4369], ["La", 0.9733, 0.6511, 0.8443], ["N", 0.6268, 0.1281, 0.4403], ["La", 0.1673, 0.9363, 0.6837], ["O", 0.1345, 0.6154, 0.802], ["O", 0.8445, 0.132, 0.7459], ["O", 0.1692, 0.7447, 0.7225], ["O", 0.4397, 0.9749, 0.4588], ["La", 0.8304, 0.9595, 0.7892], ["O", 0.3054, 0.4536, 0.7925], ["O", 0.4995, 0.3223, 0.958], ["O", 0.6569, 0.801, 0.7774], ["La", 0.4501, 0.5574, 0.9309], ["O", 0.8196, 0.7983, 0.8685], ["La", 0.2999, 0.225, 0.5533], ["La", 0.05, 0.4675, 0.9305], ["O", 0.485, 0.2757, 0.8175], ["La", 0.9434, 0.9536, 0.8956], ["N", 0.0656, 0.1103, 0.6548], ["O", 0.5344, 0.8927, 0.6277], ["O", 0.281, 0.9082, 0.9519], ["N", 0.9308, 0.0733, 0.8376], ["O", 0.3026, 0.7659, 0.4634], ["O", 0.2676, 0.4788, 0.659], ["O", 0.3571, 0.8453, 0.8057], ["La", 0.2801, 0.2996, 0.8438], ["N", 0.9131, 0.2178, 0.9369], ["La", 0.5723, 0.1327, 0.8541], ["O", 0.7052, 0.2833, 0.8768], ["O", 0.0645, 0.3457, 0.8109], ["O", 0.2334, 0.1095, 0.8155], ["La", 0.9892, 0.1443, 0.5832], ["O", 0.28, 0.4523, 0.9598], ["O", 0.4916, 0.7473, 0.7125], ["O", 0.7691, 0.7251, 0.6078], ["N", 0.4432, 0.6054, 0.6232], ["O", 0.4997, 0.7333, 0.542], ["La", 0.743, 0.4894, 0.4796], ["La", 0.1749, 0.292, 0.6674], ["N", 0.1209, 0.853, 0.8723], ["La", 0.4883, 0.9177, 0.7559], ["O", 0.1849, 0.3152, 0.5977], ["O", 0.6251, 0.6195, 0.9858], ["Hf", 0.6972, 0.2524, 0.6158], ["La", 0.2832, 0.2474, 0.9416], ["La", 0.3, 0.528, 0.484], ["O", 0.1723, 0.6045, 0.529], ["La", 0.9436, 0.273, 0.8639], ["O", 0.3563, 0.4352, 0.5451], ["La", 0.6141, 0.607, 0.7494], ["La", 0.7033, 0.2647, 0.7339], ["N", 0.0555, 0.973, 0.7427], ["La", 0.4024, 0.3164, 0.7483], ["O", 0.9389, 0.8406, 0.536], ["La", 0.2077, 0.5244, 0.5924], ["O", 0.9389, 0.7684, 0.7849], ["O", 0.6205, 0.6215, 0.8945], ["La", 0.2445, 0.9651, 0.4866], ["La", 0.1407, 0.8328, 0.782], ["O", 0.6304, 0.0068, 0.8094], ["O", 0.8067, 0.4847, 0.9629], ["La", 0.5349, 0.5235, 0.5619], ["O", 0.6809, 0.4227, 0.7795], ["La", 0.6175, 0.7027, 0.6529], ["La", 0.0702, 0.1526, 0.7732], ["La", 0.2941, 0.9722, 0.859], ["O", 0.1339, 0.6065, 0.8889], ["Hf", 0.8573, 0.9334, 0.4965], ["O", 0.6811, 0.9427, 0.5136], ["O", 0.1229, 0.1972, 0.529], ["La", 0.7749, 0.7025, 0.932], ["La", 0.9984, 0.2487, 0.4814], ["N", 0.8769, 0.1032, 0.5141], ["La", 0.4948, 0.0869, 0.6656], ["N", 0.7165, 0.8968, 0.9512], ["O", 0.9115, 0.4888, 0.8802], ["N", 0.1953, 0.3019, 0.7383], ["N", 0.6112, 0.1348, 0.5819], ["O", 0.5217, 0.6204, 0.8151], ["La", 0.9642, 0.7926, 0.6074], ["N", 0.1431, 0.6339, 0.9775], ["O", 0.9943, 0.9301, 0.4564], ["La", 0.3174, 0.666, 0.6842], ["O", 0.3884, 0.261, 0.6611], ["La", 0.8925, 0.0403, 0.6798], ["O", 0.4065, 0.4624, 0.874], ["N", 0.1441, 0.3119, 0.8978], ["N", 0.8594, 0.2904, 0.5966], ["O", 0.3472, 0.7138, 0.903], ["O", 0.0087, 0.5005, 0.733], ["La", 0.6862, 0.9388, 0.583], ["Hf", 0.1734, 0.7528, 0.9187], ["La", 0.4982, 0.9453, 0.9433], ["O", 0.365, 0.9783, 0.7013], ["O", 0.7062, 0.1729, 0.6691], ["N", 0.9889, 0.7814, 0.9436], ["O", 0.3778, 0.148, 0.8905], ["Hf", 0.1312, 0.4484, 0.7699], ["O", 0.538, 0.1473, 0.7312], ["La", 0.9938, 0.6579, 0.5003], ["O", 0.2606, 0.3287, 0.4611], ["La", 0.675, 0.1778, 0.5129], ["La", 0.552, 0.8038, 0.4838], ["N", 0.4989, 0.4655, 0.708], ["La", 0.9456, 0.6847, 0.7191], ["La", 0.6124, 0.789, 0.843], ["N", 0.7688, 0.7546, 0.4653], ["O", 0.0212, 0.5922, 0.6108], ["O", 0.8619, 0.99, 0.6109], ["N", 0.6178, 0.1164, 0.9751], ["La", 0.7228, 0.2996, 0.9417], ["O", 0.7924, 0.2905, 0.4594], ["N", 0.3079, 0.9948, 0.5462], ["La", 0.8453, 0.5016, 0.5941], ["O", 0.6355, 0.3821, 0.5222], ["O", 0.518, 0.5742, 0.466], ["Hf", 0.4593, 0.433, 0.6527], ["O", 0.9625, 0.4675, 0.4582], ["La", 0.6004, 0.4446, 0.8406], ["La", 0.3197, 0.6223, 0.8356], ["O", 0.7533, 0.6502, 0.7013], ["N", 0.6165, 0.4155, 0.6194], ["O", 0.5072, 0.9361, 0.8797], ["N", 0.1291, 0.0999, 0.9662], ["N", 0.8534, 0.5493, 0.5303], ["O", 0.2274, 0.7903, 0.6327], ["N", 0.1326, 0.124, 0.4387], ["La", 0.3727, 0.8339, 0.5869], ["O", 0.9635, 0.8414, 0.6715]]}, "structure_after_r2scan": {"lattice_angstrom": [[11.361, 0.0, 0.0], [0.0, 11.361, 0.0], [0.0, 0.0, 34.255]], "sites_fractional": [["Ge", 0.029, 0.0184, 0.4142], ["Ge", 0.222, 0.2412, 0.4169], ["Ge", 0.0354, 0.5216, 0.414], ["Ge", 0.243, 0.7327, 0.4193], ["Ge", 0.5156, 0.0425, 0.4225], ["Ge", 0.7317, 0.23, 0.4183], ["Ge", 0.5544, 0.5697, 0.415], ["Ge", 0.7354, 0.7294, 0.417], ["Ge", 0.1254, 0.3749, 0.3699], ["Ge", 0.376, 0.1366, 0.3757], ["Ge", 0.1369, 0.8757, 0.3745], ["Ge", 0.3825, 0.6309, 0.3743], ["Ge", 0.6275, 0.3851, 0.3782], ["Ge", 0.8754, 0.1241, 0.3751], ["Ge", 0.6214, 0.8819, 0.3776], ["Ge", 0.8811, 0.6273, 0.3734], ["Ge", 0.9963, 0.249, 0.3318], ["Ge", 0.2569, 0.0038, 0.3331], ["Ge", 0.0045, 0.7549, 0.3331], ["Ge", 0.2563, 0.5027, 0.3326], ["Ge", 0.5039, 0.2586, 0.3343], ["Ge", 0.7496, 0.9991, 0.3339], ["Ge", 0.5026, 0.7571, 0.3325], ["Ge", 0.7536, 0.5002, 0.333], ["Ge", 0.125, 0.125, 0.2902], ["Ge", 0.375, 0.375, 0.2902], ["Ge", 0.125, 0.625, 0.2902], ["Ge", 0.375, 0.875, 0.2902], ["Ge", 0.625, 0.125, 0.2902], ["Ge", 0.875, 0.375, 0.2902], ["Ge", 0.625, 0.625, 0.2902], ["Ge", 0.875, 0.875, 0.2902], ["Ge", 0.0, 0.0, 0.2487], ["Ge", 0.25, 0.25, 0.2487], ["Ge", 0.0, 0.5, 0.2487], ["Ge", 0.25, 0.75, 0.2487], ["Ge", 0.5, 0.0, 0.2487], ["Ge", 0.75, 0.25, 0.2487], ["Ge", 0.5, 0.5, 0.2487], ["Ge", 0.75, 0.75, 0.2487], ["Ge", 0.125, 0.375, 0.2073], ["Ge", 0.375, 0.125, 0.2073], ["Ge", 0.125, 0.875, 0.2073], ["Ge", 0.375, 0.625, 0.2073], ["Ge", 0.625, 0.375, 0.2073], ["Ge", 0.875, 0.125, 0.2073], ["Ge", 0.625, 0.875, 0.2073], ["Ge", 0.875, 0.625, 0.2073], ["Ge", 0.0, 0.25, 0.1658], ["Ge", 0.25, 0.0, 0.1658], ["Ge", 0.0, 0.75, 0.1658], ["Ge", 0.25, 0.5, 0.1658], ["Ge", 0.5, 0.25, 0.1658], ["Ge", 0.75, 0.0, 0.1658], ["Ge", 0.5, 0.75, 0.1658], ["Ge", 0.75, 0.5, 0.1658], ["Ge", 0.125, 0.125, 0.1244], ["Ge", 0.375, 0.375, 0.1244], ["Ge", 0.125, 0.625, 0.1244], ["Ge", 0.375, 0.875, 0.1244], ["Ge", 0.625, 0.125, 0.1244], ["Ge", 0.875, 0.375, 0.1244], ["Ge", 0.625, 0.625, 0.1244], ["Ge", 0.875, 0.875, 0.1244], ["Ge", 0.9997, 0.996, 0.0815], ["Ge", 0.2445, 0.2502, 0.0793], ["Ge", 0.9993, 0.4964, 0.0819], ["Ge", 0.252, 0.748, 0.0824], ["Ge", 0.4949, 0.0023, 0.082], ["Ge", 0.7593, 0.2413, 0.0818], ["Ge", 0.5009, 0.4954, 0.0839], ["Ge", 0.7498, 0.7551, 0.0841], ["Ge", 0.1034, 0.3605, 0.0363], ["Ge", 0.3632, 0.1143, 0.0361], ["Ge", 0.1176, 0.8628, 0.0403], ["Ge", 0.3781, 0.6195, 0.0426], ["Ge", 0.6254, 0.3642, 0.0443], ["Ge", 0.8698, 0.1049, 0.0361], ["Ge", 0.6193, 0.8725, 0.0432], ["Ge", 0.8798, 0.6363, 0.0433], ["Ge", 0.9983, 0.1922, 0.9848], ["Ge", 0.2132, 0.9913, 0.9925], ["Ge", 0.019, 0.7257, 0.9935], ["Ge", 0.2233, 0.5158, 0.0045], ["Ge", 0.522, 0.2267, 0.0003], ["Ge", 0.718, 0.9956, 0.9923], ["Ge", 0.5086, 0.7354, 0.0006], ["Ge", 0.7322, 0.5212, 0.0101], ["N", 0.1439, 0.6176, 0.4367], ["La", 0.9622, 0.6376, 0.8452], ["N", 0.6271, 0.1356, 0.4427], ["La", 0.1533, 0.9274, 0.6833], ["O", 0.1196, 0.5979, 0.8002], ["O", 0.839, 0.1113, 0.7465], ["O", 0.1611, 0.7422, 0.7231], ["O", 0.4385, 0.9871, 0.4635], ["La", 0.8176, 0.9359, 0.7906], ["O", 0.2889, 0.4342, 0.7935], ["O", 0.4955, 0.3217, 0.9586], ["O", 0.6414, 0.7901, 0.7822], ["La", 0.4406, 0.5437, 0.9318], ["O", 0.807, 0.7799, 0.8689], ["La", 0.3048, 0.2142, 0.5724], ["La", 0.0385, 0.4536, 0.9317], ["O", 0.4787, 0.2565, 0.8166], ["La", 0.9273, 0.938, 0.8969], ["N", 0.0456, 0.1129, 0.6588], ["O", 0.5348, 0.8775, 0.6302], ["O", 0.277, 0.9131, 0.9516], ["N", 0.9009, 0.058, 0.8417], ["O", 0.3107, 0.7718, 0.4642], ["O", 0.2574, 0.466, 0.6577], ["O", 0.3482, 0.8288, 0.8071], ["La", 0.2731, 0.2752, 0.8429], ["N", 0.9165, 0.2441, 0.9433], ["La", 0.5764, 0.1155, 0.8524], ["O", 0.7027, 0.2695, 0.8766], ["O", 0.0367, 0.332, 0.8074], ["O", 0.2144, 0.0858, 0.8167], ["La", 0.9838, 0.1429, 0.5875], ["O", 0.2704, 0.4413, 0.9605], ["O", 0.4871, 0.73, 0.7133], ["O", 0.7606, 0.7118, 0.6062], ["N", 0.4294, 0.5972, 0.6231], ["O", 0.502, 0.7287, 0.5438], ["La", 0.7588, 0.4946, 0.4802], ["La", 0.1174, 0.3173, 0.6728], ["N", 0.1078, 0.8361, 0.8717], ["La", 0.4739, 0.9018, 0.7549], ["O", 0.144, 0.3106, 0.5995], ["O", 0.6194, 0.6166, 0.987], ["Hf", 0.6817, 0.2507, 0.6212], ["La", 0.2803, 0.2391, 0.9403], ["La", 0.3032, 0.5177, 0.485], ["O", 0.182, 0.6059, 0.5295], ["La", 0.9321, 0.2606, 0.8639], ["O", 0.3513, 0.4162, 0.5477], ["La", 0.6014, 0.5876, 0.75], ["La", 0.6736, 0.2167, 0.7462], ["N", 0.0437, 0.9582, 0.7438], ["La", 0.3871, 0.3025, 0.7483], ["O", 0.9508, 0.8443, 0.536], ["La", 0.1899, 0.517, 0.5929], ["O", 0.9278, 0.7485, 0.7838], ["O", 0.6123, 0.5994, 0.8953], ["La", 0.2441, 0.992, 0.4978], ["La", 0.1311, 0.8203, 0.784], ["O", 0.6267, 0.0306, 0.7968], ["O", 0.8022, 0.4879, 0.9647], ["La", 0.5254, 0.5173, 0.5624], ["O", 0.6656, 0.402, 0.7795], ["La", 0.6165, 0.6827, 0.6536], ["La", 0.0562, 0.1377, 0.7722], ["La", 0.2869, 0.9536, 0.8609], ["O", 0.1245, 0.5921, 0.8885], ["Hf", 0.8591, 0.9384, 0.4991], ["O", 0.6842, 0.9457, 0.5147], ["O", 0.1498, 0.1647, 0.5277], ["La", 0.7665, 0.6914, 0.933], ["La", 0.0125, 0.2511, 0.486], ["N", 0.8828, 0.1079, 0.5165], ["La", 0.4781, 0.0712, 0.6638], ["N", 0.7171, 0.9014, 0.949], ["O", 0.8979, 0.4766, 0.8821], ["N", 0.1826, 0.2837, 0.7386], ["N", 0.6088, 0.1338, 0.5838], ["O", 0.5066, 0.5975, 0.8149], ["La", 0.958, 0.7801, 0.6078], ["N", 0.1365, 0.6251, 0.9775], ["O", 0.9764, 0.9331, 0.4541], ["La", 0.307, 0.6535, 0.6868], ["O", 0.3838, 0.2476, 0.6437], ["La", 0.875, 0.0289, 0.6807], ["O", 0.3943, 0.4449, 0.8756], ["N", 0.1383, 0.2974, 0.8962], ["N", 0.8425, 0.2817, 0.6001], ["O", 0.3369, 0.7043, 0.9017], ["O", 0.0381, 0.4835, 0.7206], ["La", 0.678, 0.9314, 0.5842], ["Hf", 0.1629, 0.7373, 0.9181], ["La", 0.4946, 0.9488, 0.9424], ["O", 0.3511, 0.9474, 0.6972], ["O", 0.6853, 0.1613, 0.6734], ["N", 0.9792, 0.766, 0.9435], ["O", 0.374, 0.1335, 0.89], ["Hf", 0.1215, 0.4334, 0.7696], ["O", 0.4977, 0.1237, 0.7292], ["La", 0.0093, 0.6665, 0.499], ["O", 0.2477, 0.335, 0.4572], ["La", 0.6844, 0.1854, 0.5179], ["La", 0.5429, 0.806, 0.4865], ["N", 0.4719, 0.4538, 0.7079], ["La", 0.9433, 0.6693, 0.7174], ["La", 0.5936, 0.7599, 0.8459], ["N", 0.7644, 0.7479, 0.4677], ["O", 0.005, 0.5779, 0.6143], ["O", 0.8568, 0.9795, 0.6112], ["N", 0.6178, 0.1185, 0.975], ["La", 0.72, 0.305, 0.9414], ["O", 0.8021, 0.292, 0.46], ["N", 0.3213, 0.992, 0.5566], ["La", 0.8341, 0.4924, 0.5897], ["O", 0.661, 0.3955, 0.528], ["O", 0.5148, 0.5667, 0.4665], ["Hf", 0.4416, 0.4212, 0.6518], ["O", 0.9744, 0.4655, 0.4576], ["La", 0.5869, 0.426, 0.8417], ["La", 0.3039, 0.6029, 0.8366], ["O", 0.7471, 0.633, 0.7036], ["N", 0.6075, 0.419, 0.6213], ["O", 0.5076, 0.9244, 0.8785], ["N", 0.1242, 0.1037, 0.9691], ["N", 0.8826, 0.5446, 0.5281], ["O", 0.2078, 0.7706, 0.633], ["N", 0.1238, 0.1285, 0.4381], ["La", 0.368, 0.813, 0.592], ["O", 0.9507, 0.8286, 0.6724]]}, "definitions": "The barrier for holes is the channel's valence edge less the insulator's, and that for electrons is the insulator's conduction edge less the channel's. By our own rule, the glass's valence edge passes over one filled level for every 20 anions, which in oxides usually puts it 0.2 to 0.7 eV under the highest, and with nitrogen can put it further. Its conduction edge passes over up to as many empty levels that are spread over fewer than ten atoms.", "notes_on_the_results": {"why_null": "Most of this design's stacks have no gap, so charge can cross their interfaces and pin the line-up. The mean barriers are left null, as are those of each stack with no gap."}, "run_times": ["r²SCAN and HSE06 on the channel's crystal in our DFT code (8 atoms): 44 s on 16 vCPUs (Intel Xeon).", "melt, quench and vibrations of the glass with PET-MAD, 6 runs (94 atoms): 1,644 to 1,760 s each on 4 vCPUs (AMD EPYC).", "r²SCAN relaxation of the glass in our DFT code, 6 runs (94 atoms): 402 to 1,306 s each on 16 vCPUs (AMD EPYC, Intel Xeon).", "levels of the glass in our DFT code, once with HSE06 and twice with dielectric-dependent PBE0, 6 runs (94 atoms): 404 to 981 s each on 16 vCPUs (AMD EPYC, Intel Xeon).", "melt and quench of the insulator on the channel with PET-MAD, 10 runs (217 atoms): 721 to 1,176 s each on 16 vCPUs (AMD EPYC, Intel Xeon).", "r²SCAN relaxation of the stack in our DFT code, 10 runs (217 atoms): 550 to 1,629 s each on 16 vCPUs (AMD EPYC, Intel Xeon)."]}